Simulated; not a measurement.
{"formula": "Ta2Co2AlSb", "space_group": "I-42d", "property": "infrared spectrum", "method": {"name": "r²SCAN, from the harmonic vibrations at Γ and the Born charges", "program": "dft", "known_error": "In our tests of r²SCAN on 200 measured infrared and Raman lines of 41 crystals, half of the frequencies were within 1.6% and nine in ten within 7%, soft ones worst, but no intensity was compared with a measurement."}, "notes": ["By symmetry, the optical modes are 2A1 + 4B1, seen in Raman spectra alone; 4B2 + 10E, seen in both Raman and infrared spectra; and 3A2, seen in neither.", "Only a few kinds of bond are examined in naming a mode's motion, so it may also stretch others.", "The lines are at their harmonic, transverse frequencies. Stability away from Γ wasn't calculated. Intensities are areas, averaged over directions and for a mole of the formula as it's written. A relative one has the largest as 100, and is null where symmetry forbids the line. Brackets give the direction of the field that is absorbed. Only the main shares of the kinetic energy are given.", "The values leave out spin–orbit coupling.", "The remaining notes are on the crystal's structure and ground state.", "r²SCAN puts the magnetic metals Cr, Fe and Co too low in energy beside many of their compounds, so one that has been made can seem unstable, most of all where that element is among its competing phases.", "In an intermetallic compound, boride, carbide or silicide of a transition metal, the gap in r²SCAN can be too wide as well as too narrow."], "caution": "Some of these results are doubtful; see the notes after them.", "values": {"infrared_active_lines": 14, "strongest_line_cm-1": 273, "its_intensity_km_per_mol": 952, "total_intensity_km_per_mol": 4163, "highest_polar_longitudinal_frequency_cm-1": 359, "lines": [{"frequency_cm-1": 100, "symmetry": "B1", "relative_intensity": null, "raman_active": true, "kinetic_energy": "Ta 68%, Sb 27%"}, {"frequency_cm-1": 102, "symmetry": "E (⊥ c)", "relative_intensity": 0, "raman_active": true, "kinetic_energy": "Ta 70%, Sb 26%"}, {"frequency_cm-1": 109, "symmetry": "E (⊥ c)", "relative_intensity": 0, "raman_active": true, "kinetic_energy": "Ta 77%, Sb 18%"}, {"frequency_cm-1": 122, "symmetry": "E (⊥ c)", "relative_intensity": 0, "raman_active": true, "kinetic_energy": "Ta 79%, Sb 16%"}, {"frequency_cm-1": 150, "symmetry": "A2", "relative_intensity": null, "raman_active": false, "kinetic_energy": "Ta 100%"}, {"frequency_cm-1": 152, "symmetry": "A1", "relative_intensity": null, "raman_active": true, "kinetic_energy": "Ta 100%"}, {"frequency_cm-1": 171, "symmetry": "B2 (∥ c)", "relative_intensity": 1, "raman_active": true, "kinetic_energy": "Sb 71%, Ta 24%"}, {"frequency_cm-1": 193, "symmetry": "B1", "relative_intensity": null, "raman_active": true, "kinetic_energy": "Sb 65%, Ta 25%"}, {"frequency_cm-1": 193, "symmetry": "E (⊥ c)", "relative_intensity": 0, "raman_active": true, "kinetic_energy": "Sb 35%, Co 33%, Ta 32%"}, {"frequency_cm-1": 210, "symmetry": "E (⊥ c)", "relative_intensity": 4, "raman_active": true, "kinetic_energy": "Co 35%, Ta 33%, Sb 30%"}, {"frequency_cm-1": 221, "symmetry": "E (⊥ c)", "relative_intensity": 46, "raman_active": true, "kinetic_energy": "Co 67%, Ta 21%"}, {"frequency_cm-1": 243, "symmetry": "B2 (∥ c)", "relative_intensity": 83, "raman_active": true, "kinetic_energy": "Co 80%, Ta 15%"}, {"frequency_cm-1": 250, "symmetry": "A2", "relative_intensity": null, "raman_active": false, "kinetic_energy": "Co 100%"}, {"frequency_cm-1": 253, "symmetry": "E (⊥ c)", "relative_intensity": 69, "raman_active": true, "kinetic_energy": "Co 60%, Sb 26%", "motion": "stretches Co–Sb"}, {"frequency_cm-1": 253, "symmetry": "A1", "relative_intensity": null, "raman_active": true, "kinetic_energy": "Co 100%"}, {"frequency_cm-1": 273, "symmetry": "E (⊥ c)", "relative_intensity": 100, "raman_active": true, "kinetic_energy": "Co 71%, Sb 21%", "motion": "stretches Co–Sb"}, {"frequency_cm-1": 282, "symmetry": "B1", "relative_intensity": null, "raman_active": true, "kinetic_energy": "Co 91%", "motion": "stretches Co–Sb"}, {"frequency_cm-1": 293, "symmetry": "B2 (∥ c)", "relative_intensity": 38, "raman_active": true, "kinetic_energy": "Co 90%", "motion": "stretches Co–Sb"}, {"frequency_cm-1": 306, "symmetry": "A2", "relative_intensity": null, "raman_active": false, "kinetic_energy": "Co 100%", "motion": "stretches Co–Sb"}, {"frequency_cm-1": 322, "symmetry": "E (⊥ c)", "relative_intensity": 19, "raman_active": true, "kinetic_energy": "Al 89%"}, {"frequency_cm-1": 328, "symmetry": "E (⊥ c)", "relative_intensity": 56, "raman_active": true, "kinetic_energy": "Al 85%"}, {"frequency_cm-1": 344, "symmetry": "B2 (∥ c)", "relative_intensity": 20, "raman_active": true, "kinetic_energy": "Al 91%"}, {"frequency_cm-1": 356, "symmetry": "B1", "relative_intensity": null, "raman_active": true, "kinetic_energy": "Al 91%"}]}, "structure": {"cell": {"a": 5.818, "c": 11.63}, "sites": [["Ta", "8c", 0, 0, 0.2434], ["Co", "8d", 0.2466, 0.25, 0.125], ["Al", "4a", 0, 0, 0], ["Sb", "4b", 0, 0, 0.5]], "relaxed_in": "r²SCAN", "starting_structure": "a calculated one from the Open Quantum Materials Database"}, "ground_state": {"method": "r²SCAN", "program": "dft", "energy_above_hull_meV_per_atom": 51, "magnetic_order": "none"}, "notes_on_the_results": {"notes": ["The second strongest line, at 243 cm⁻¹, is 83% as strong as the strongest, so a small error could make them change places.", "The Born charges, as means over directions and each element's atoms, are 4.02 for Ta, −5.75 for Co, 1.55 for Al and 1.91 for Sb."]}, "run_times": {"this_property": ["r²SCAN DFPT Γ-point phonons, permittivity and Born charges with their ground state (12 atoms, 147 k-points, further k-points of its own for the field's response): 44 s on 16 vCPUs (AMD EPYC)."]}}